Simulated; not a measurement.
{"formula": "LaFe5", "space_group": "P6/mmm", "property": "magnetic ground state among collinear orders", "method": {"name": "r²SCAN", "program": "dft", "known_error": "On metals of V to Ni other than oxides and halides in our tests, it told rightly whether a magnet has a net moment or is an antiferromagnet in 82 of 96, made strong magnets' net moments 14% too large on average, and gave moments to 13 of 22 that have no magnetic order. Its competing phases and elements may have used any of our builds. Put on one zero, their energies agreed within 0.13 meV per atom in nine of ten, but about one magnetic run in fifty ended in another state."}, "notes": ["The moments are spins alone, and a site's is that within a sphere whose radius is about 0.4 of its atom's shortest bond.", "A label such as Fe1 counts that element's sites, in the structure's order.", "Moments that are too large can reverse the polarisation's sign, as they do in iron.", "r²SCAN puts the magnetic metals Cr, Fe and Co too low in energy beside many of their compounds, so one that has been made can seem unstable, most of all where that element is among its competing phases.", "In our tests r²SCAN made most magnetic metals' net moments too large, a few by over half. A weak moment can be several times too large, and even a large one may not be real."], "caution": "Some of these results are doubtful; see the notes after them.", "structure": {"cell": {"a": 5.301, "c": 3.937}, "sites": [["La", "1a", 0, 0, 0], ["Fe", "2c", "1/3", "2/3", 0], ["Fe", "3g", 0.5, 0, 0.5]], "relaxed_in": "r²SCAN", "starting_structure": "a calculated one from the Alexandria database"}, "values": {"magnetic_order": "ferromagnetic", "kind_of_order_is_decided_in_this_method": true, "net_moment_μB_per_formula_unit": 12.37, "magnetisation_T": 1.5, "site_moments_μB": {"La": -0.38, "Fe1": 2.76, "Fe2": 2.83}, "spin_polarisation_at_fermi_level_percent": -64, "list_of_orders": [{"order": "parallel spins", "energy_meV_per_magnetic_atom": 0}, {"order": "spins opposed in 1/6 of the Fe1–Fe2 pairs at 2.49 Å and 1/3 of the Fe1–Fe1 pairs at 3.07 Å", "energy_meV_per_magnetic_atom": 103}, {"order": "spins opposed in half of the Fe1–Fe2 pairs at 2.49 Å and none of the Fe1–Fe1 pairs at 3.07 Å", "energy_meV_per_magnetic_atom": 152}, {"order": "spins opposed in all of the Fe1–Fe2 pairs at 2.49 Å and none of the Fe1–Fe1 pairs at 3.07 Å", "energy_meV_per_magnetic_atom": 429}]}, "ground_state": {"method": "r²SCAN", "program": "dft", "energy_above_hull_meV_per_atom": 127}, "notes_on_the_results": {"notes": ["By their coarse meshes of k-points, the list's energies can be several meV off.", "The polarisation is averaged over about 0.1 eV, and is negative since it favours the minority spin.", "The opposed moments on La are too small to count in the order's name, and over 0.5 μB they would make it ferrimagnetic.", "This is the lowest state found from 12 collinear starts. The list's distances and energies, per Fe, are from rougher runs with fewer k-points, on the structure relaxed from parallel spins. With the two compared states relaxed and with the full k-points, the best other state lies 85 meV per Fe higher. The list leaves out further states, from +202 up."]}}